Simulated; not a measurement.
{"formula": "Tl3ReClF6", "space_group": "P4/mbm", "property": "orbital make-up of the electronic states", "method": {"name": "r²SCAN, with Löwdin's projections of the states", "program": "our DFT code", "known_error": "In our tests on 61 crystals, our DFT code and VASP agreed within 0.05 eV on a centre and 1 point on a share nine times in ten, but another choice of orbitals often changes a share by 10 to 60% of itself, and typically moves a centre by 0.1 eV, or by 0.3 for an early metal's d and 0.7 for a metal's p."}, "notes": ["Our DFT code projects the states on free atoms' orbitals, made orthogonal by Löwdin's method, and our own script averages over energy, so counts and shares are approximate.", "A shell's centre is the mean energy of the middle 80% of its filled states, over all its element's atoms, and its marks are the means around their 10% and 90% points. Its count includes its share of the bonds, so a formally empty shell has one too.", "What a shell has below the lowest energy that is counted, as in the 2s bands of N, O and F, is left out, so its count can be short.", "Energies are from the valence-band top, and states are counted down to −12 eV, or −17 for Tl 6s. A shell may have gaps between its marks, so its centre is a mean and needn't be a level. Weight in a distant band can pull a mark far out, and the centre too.", "The shares of the highest filled and the lowest empty state are means over any states that are degenerate with them. Those within 0.3 eV can differ, since a flatter band nearby can outweigh that state.", "The rest of the states lies in shells that aren't named, such as most elements' outer s, or in no orbital, as between the atoms. Most metals' empty p shells aren't projected on, so their neighbours' counts and shares take in part of that weight.", "These states are calculated without spin–orbit coupling, which would split Re 5d and Tl 6p.", "The remaining notes are on the crystal's structure and ground state.", "With spin–orbit coupling a gap in r²SCAN is usually too narrow, so it needn't be nearer the real one than the gap without.", "The magnetic orders were compared without spin–orbit coupling, which is strong on Re, and can change which is lowest.", "r²SCAN can choose the wrong magnetic order, or give one to a crystal that really has none."], "caution": "The crystal's structure or ground state is in some doubt; see the notes after the results.", "values": {"filled_shells": {"Tl 6s": {"electrons_per_atom": 1.9, "centre_eV": -4.0, "lower_mark_eV": -6.3, "upper_mark_eV": -1.7}, "Tl 6p": {"electrons_per_atom": 0.4, "centre_eV": -4.41, "lower_mark_eV": -6.6, "upper_mark_eV": -2.0}, "Re 5d": {"electrons_per_atom": 4.4, "centre_eV": -3.43, "lower_mark_eV": -7.0, "upper_mark_eV": 0.0}, "Cl 3p": {"electrons_per_atom": 5.4, "centre_eV": -2.92, "lower_mark_eV": -4.8, "upper_mark_eV": -1.5}, "F 2p": {"electrons_per_atom": 5.6, "centre_eV": -5.05, "lower_mark_eV": -6.8, "upper_mark_eV": -3.8}}, "shares_within_0.3_eV_of_the_valence_band_top_percent": {"Re 5d": 68, "F 2p": 29, "Tl 6p": 1, "the rest": 1}, "shares_within_0.3_eV_of_the_conduction_band_bottom_percent": {"Tl 6p": 68, "Re 5d": 18, "F 2p": 4, "the rest": 9}, "shares_of_the_highest_filled_state_percent": {"Re 5d": 65, "F 2p": 32, "Tl 6s": 1, "the rest": 2}, "shares_of_the_lowest_empty_state_percent": {"Tl 6p": 83, "Re 5d": 3, "F 2p": 2, "the rest": 12}, "other_spins_edge_below_the_valence_band_top_eV": 1.22, "other_spins_edge_above_the_conduction_band_bottom_eV": 0.04, "top_and_bottom_have_opposite_spins": false}, "structure": {"cell": {"a": 8.409, "c": 6.211}, "sites": [["Tl", "2a", 0, 0, 0], ["Tl", "4h", 0.1796, 0.6796, 0.5], ["Re", "2d", 0, 0.5, 0], ["Cl", "2b", 0, 0, 0.5], ["F", "4g", 0.1651, 0.6651, 0], ["F", "8k", 0.3864, 0.8864, 0.2301]], "relaxed_in": "r²SCAN", "starting_structure": "a calculated one from the Open Quantum Materials Database"}, "ground_state": {"method": "r²SCAN", "program": "our DFT code", "energy_above_hull_meV_per_atom": 17, "magnetic_order": "ferromagnetic", "kind_of_order_is_decided_in_this_method": false}, "notes_on_the_results": {"notes": ["The remaining notes are on the crystal's structure and ground state.", "The magnetic order is undecided, since the lowest states are too close to rank with confidence.", "The gap depends on the order: in r²SCAN and on the same k-points, another state, with opposed spins and no net moment, has a gap that is 0.05 eV wider.", "Without a U, the gap in r²SCAN of a compound with moments on an open d shell can be several times too narrow."]}, "run_times": {"this_property": ["Our DFT code, r²SCAN single point with density of states (22 atoms, 36 k-points, 441-point k-mesh for the density of states, spin-polarised): 55 s on 16 vCPUs (Intel Xeon)."]}}